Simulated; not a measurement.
{"formula": "NiAl2S4", "space_group": "Imma", "property": "dielectric response", "method": {"name": "r²SCAN finite displacements for the vibrations and the Born charges, by forces and Berry phases, and HSE06 perturbation theory for the electronic permittivity, at 0 K, in its magnetic order", "program": "dft", "known_error": "In our tests of this method on magnetic insulators in which HSE06 gave a value, most of them with a U, the electronic permittivity was typically 5% from the measured one (12 crystals, whose mean errors reached 10%), and the static one typically 7% (15, many measured at room temperature, whose mean errors reached 21%)."}, "notes": ["Perturbation theory here doesn't take r²SCAN with spin, so the electronic permittivity is HSE06's, on the same structure.", "The indices and the reflectance, at normal incidence, hold well below the gap and above the vibrations, and the polarisability is by Clausius and Mossotti's relation. A single permittivity is a mean over directions, and the single index and the reflectance follow from the mean electronic permittivity. The principal indices are listed lowest first, and the birefringence is their spread.", "Tensors have x along a and y in the plane of a and b, and a Born tensor is that of the atom at its site's listed position, with a row for each direction of the field. An element's sites are numbered in the structure's order.", "The listed frequencies are harmonic, at Γ and transverse, with each degenerate set given once. Stability away from Γ wasn't calculated.", "The remaining notes are on the crystal's structure and ground state.", "r²SCAN can choose the wrong magnetic order, or give one to a crystal that really has none."], "caution": "Some of these results are doubtful; see the notes after them.", "values": {"static_permittivity": 11.0, "electronic_permittivity": 6.54, "ionic_permittivity": 4.47, "refractive_index": 2.56, "principal_refractive_indices": [2.541, 2.549, 2.583], "birefringence": 0.042, "reflectance_below_the_gap": 0.192, "electronic_polarisability_Å3_per_formula_unit": 18.9, "static_permittivity_tensor": [[10.2, 0, 0], [0, 12.1, 0], [0, 0, 10.7]], "electronic_permittivity_tensor": [[6.5, 0, 0], [0, 6.67, 0], [0, 0, 6.46]], "born_charges_e": [{"site": "Ni", "mean": 1.54, "tensor": [[1.12, 0, 0], [0, 2.08, 0], [0, 0, 1.41]]}, {"site": "Al1", "mean": 3.16, "tensor": [[2.96, 0, 0], [0, 3.29, -0.38], [0, 0.15, 3.24]]}, {"site": "Al2", "mean": 3.32, "tensor": [[3.24, 0, 0.08], [0, 3.57, 0], [0.14, 0, 3.15]]}, {"site": "S1", "mean": -2.11, "tensor": [[-1.72, 0, 0], [0, -2.67, 0.72], [0, 0.27, -1.95]]}, {"site": "S2", "mean": -1.9, "tensor": [[-1.93, 0, 0.17], [0, -1.8, 0], [0.26, 0, -1.95]]}], "infrared_active_frequencies_cm-1": [133, 138, 139, 148, 151, 203, 292, 295, 301, 302, 312, 334, 335, 348, 348, 373, 411, 411, 413, 440], "permittivity_that_each_adds": [0.01, 0.02, 0.02, 0.0, 0.01, 0.01, 0.01, 0.11, 0.6, 0.0, 0.16, 0.62, 0.87, 0.88, 0.17, 0.02, 0.56, 0.21, 0.19, 0.03], "other_optical_frequencies_cm-1": [135, 136, 143, 149, 198, 198, 202, 216, 217, 223, 287, 295, 295, 297, 329, 340, 350, 353, 398], "highest_polar_longitudinal_frequency_cm-1": 490}, "structure": {"cell": {"a": 6.957, "b": 7.23, "c": 9.727}, "sites": [["Ni", "4e", 0, 0.25, 0.6376], ["Al", "4a", 0, 0, 0], ["Al", "4c", 0.25, 0.25, 0.25], ["S", "8h", 0, 0.0236, 0.2467], ["S", "8i", 0.2345, 0.25, 0.0027]], "relaxed_in": "r²SCAN", "starting_structure": "a guess, made by putting other elements into another crystal's structure, and relaxing or resizing it with learned potentials"}, "ground_state": {"method": "r²SCAN", "program": "dft", "energy_above_hull_meV_per_atom": 28, "magnetic_order": "antiferromagnetic", "kind_of_order_is_decided_in_this_method": false}, "notes_on_the_results": {"notes": ["Of the 4.47 that the ions add to the mean permittivity, 0.88 comes from the vibration at 348 cm⁻¹ (kinetic energy 65% Al and 34% S), 0.87 from that at 335 cm⁻¹ (56% Al and 43% S) and 0.62 from that at 334 cm⁻¹ (54% Al and 38% S). The lowest vibration that adds 0.1 or more is at 295 cm⁻¹ (51% S, 25% Ni and 24% Al), and adds 0.11. The polar vibrations' mean frequency, weighted by what each adds and taken over inverse squares, is 344 cm⁻¹. That leaves out those under 295 cm⁻¹, which together add only 0.07.", "The lowest optical vibration's kinetic energy is 42% Ni, 35% S and 22% Al, and the highest one's 73% Al and 27% S.", "Where the gap without exact exchange is narrow or closed, as it is here, HSE06's electronic permittivity can be far off.", "The structure's symmetry forbids piezoelectricity.", "For comparison, the crystal was relaxed again and calculated wholly in PBEsol, with a U of 6.2 eV on Ni. Its volume there is 0.2% larger. Its gap on the k-mesh is then 0.99 eV. That gives a mean electronic permittivity of 8.36 and a static one of 12.9, with the lowest vibration at 123 cm⁻¹. That relaxation, and any run in PBEsol with phonons or Berry phases, count in this record's times, but not in its values.", "The remaining notes are on the crystal's structure and ground state.", "The crystal's relaxation began in space group Fd-3m with 14 atoms in the primitive cell, and didn't keep that symmetry.", "The magnetic order is undecided, since the states that were compared may fill their orbitals differently.", "Without a U, the gap in r²SCAN of a compound with moments on an open d shell can be several times too narrow."]}, "run_times": {"this_property": ["r²SCAN finite-difference Γ-point phonons with their ground state (28 atoms, 90 k-points, spin-polarised): 19 min on 16 vCPUs (Intel Xeon).", "r²SCAN single point with Berry-phase polarisation, 16 runs (28 atoms, 120 k-points, spin-polarised): 17 s to 2.2 min each on 16 vCPUs, summing to 23 min.", "HSE06 single point (28 atoms, 24 k-points, spin-polarised): 51 s on 16 vCPUs (Intel Xeon).", "HSE06 DFPT permittivity and Born charges with their ground state (28 atoms, 24 k-points, further k-points of its own for the field's response, spin-polarised): 25 min on 32 vCPUs (Intel Xeon).", "PBEsol+U single point, 2 runs (28 atoms, 24 k-points, spin-polarised): 21 to 30 s each on 4 vCPUs (Intel Xeon).", "PBEsol+U single point, 2 runs (28 atoms, spin-polarised): 15 s (90 k-points) and 31 s (128 k-points) on 16 vCPUs.", "PBEsol+U search for the lowest filling of the orbitals (28 atoms, 8 k-points, spin-polarised, light settings): 92 s on 4 vCPUs (Intel Xeon).", "PBEsol+U relaxation (28 atoms, 36 k-points, spin-polarised, 6 steps): 8 s on 16 vCPUs (AMD EPYC).", "PBEsol+U single point with band energies, 2 runs (28 atoms, 90 k-points, spin-polarised): 30 s (bands at 15 k-points) and 44 s (bands at 73 k-points) on 16 vCPUs (Intel Xeon).", "PBEsol+U DFPT Γ-point phonons, permittivity and Born charges with their ground state (28 atoms, 54 k-points, 96-point k-mesh for the field's response in a reduced basis, spin-polarised): 81 min on 16 vCPUs (Intel Xeon).", "Together these used 47 vCPU-hours."]}}